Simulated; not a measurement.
{"formula": "Ba2CuTeS5", "space_group": "Cmc2_1", "property": "relaxed structure and formation energy", "method": {"name": "r²SCAN+rVV10", "program": "dft"}, "notes": ["A learned potential took the relaxation's first steps, and DFT finished it. No distortion of lower symmetry was looked for, except any that an order of spins or orbitals brings, so the crystal may be unstable against one.", "The values with spin–orbit coupling rest on a further run, with no atom moved and the spins started along c. All the others leave it out.", "The hull is built from a list of measured and predicted phases of these elements, in the same method. Most of those were relaxed by a learned potential and then loosely by DFT, which in a few left the potential's cell as it was.", "In our tests the cohesive energies of 22 transition metals missed by 0.4 eV per atom on average, and a compound carries its elements' errors in proportion.", "A label such as Ba1 counts that element's sites, in the structure's order.", "The formation energy is relative to bcc Ba, fcc Cu, trigonal Te and orthorhombic S₈.", "Our list of phases has no other structure of this formula, so none was compared.", "A non-collinear magnetic order, of which none was calculated, may be lower.", "Its gap is called direct or indirect in the zone of the magnetic cell, which is twice as large as the crystal's primitive cell and folds its bands.", "r²SCAN+rVV10 can choose the wrong magnetic order, or give one to a crystal that really has none."], "caution": "Some of these results are doubtful; see the notes after them.", "values": {"formation_energy_eV_per_atom": -1.148, "energy_above_hull_meV_per_atom": 75, "cohesive_energy_eV_per_atom": 4.09, "band_gap_eV": 0.24, "gap_is_direct": true, "least_direct_gap_eV": 0.24, "density_g_per_cm3": 4.59, "volume_Å3_per_atom": 25.18, "magnetic_order": "antiferromagnetic", "kind_of_order_is_decided_in_this_method": true, "net_moment_μB_per_formula_unit": 0.0, "formation_energy_with_spin_orbit_eV_per_atom": -1.144, "band_gap_with_spin_orbit_eV": 0.23, "dimensions_of_bonding": 3, "is_polar": true, "nearest_neighbours_Å": {"Cu–S": 2.19, "Te–S": 2.43, "Ba–S": 3.04}, "neighbours": {"Ba1": "8 S at 3.08 to 3.43 Å", "Ba2": "8 S (7 at 3.04 to 3.24 and 1 at 3.68 Å) [1 more S at 3.90 Å]", "Cu": "3 S (2 at 2.19 and 1 at 2.22 Å) [CuS₃ trigonal plane]", "Te": "5 S (1 at 2.43, 2 at 2.71 and 2 at 2.72 Å) [TeS₅ square pyramid]", "S1": "2 Cu at 2.19 Å (139° apart) and 2 Ba at 3.43 and 3.68 Å", "S2 and S3": "2 Te at 2.71 to 2.72 Å (98° apart) and 3 Ba at 3.22 to 3.29 Å", "S4": "1 Te at 2.43 Å and 4 Ba (2 at 3.22 and 2 at 3.23 Å)", "S5": "1 Cu at 2.22 Å and 4 Ba (2 at 3.04 and 2 at 3.08 Å)"}, "shortest_distances_of_other_pairs_Å": {"Ba–Cu": 3.91, "Ba–Te": 4.0}, "lowest_mixture_of_other_formulas": [{"formula": "BaTeS3", "space_group": "Pnma", "share_of_atoms": 0.556, "formation_energy_eV_per_atom": -1.089, "structure_is_from": "the Materials Project"}, {"formula": "BaCuS2", "space_group": "P4/nmm", "share_of_atoms": 0.444, "formation_energy_eV_per_atom": -1.389, "structure_is_from": "the Materials Project"}], "energy_above_that_mixture_meV_per_atom": 75}, "structure": {"cell": {"a": 4.102, "b": 18.281, "c": 12.091}, "sites": [["Ba", "4a", 0, 0.1149, 0], ["Ba", "4a", 0, 0.1191, 0.3944], ["Cu", "4a", 0, 0.4713, 0.2337], ["Te", "4a", 0, 0.2114, 0.6941], ["S", "4a", 0, 0.0347, 0.6704], ["S", "4a", 0, 0.2886, 0.0476], ["S", "4a", 0, 0.2918, 0.3413], ["S", "4a", 0, 0.3441, 0.6967], ["S", "4a", 0, 0.4966, 0.4132]], "relaxed_in": "r²SCAN+rVV10", "before_relaxation": {"source": "a calculated one from the Alexandria database", "space_group": "Cmc2_1", "cell": {"a": 4.094, "b": 18.525, "c": 12.419}, "sites": [["Ba", "4a", 0, 0.1146, 0], ["Ba", "4a", 0, 0.1217, 0.3884], ["Cu", "4a", 0, 0.4689, 0.2402], ["Te", "4a", 0, 0.21, 0.6899], ["S", "4a", 0, 0.0396, 0.6719], ["S", "4a", 0, 0.2881, 0.0451], ["S", "4a", 0, 0.2936, 0.3354], ["S", "4a", 0, 0.3435, 0.6934], ["S", "4a", 0, 0.4981, 0.414]]}}, "notes_on_the_results": {"notes": ["Through its 8 S, each Ba shares faces with 3 Ba, edges with 3 Ba and 3 Te, and corners with 4 Ba, 4 Cu and 2 Te. Through its 3 S, Cu shares corners with 8 Ba and 2 Cu (Cu–S–Cu 139°). Through its 5 S, Te shares edges with 6 Ba and 2 Te, and corners with 4 Ba.", "Spin–orbit coupling changes the gap by at most a third, and on average narrows the direct gaps by under a third of the least one, so the bands are taken not to be inverted by it. Its band edges weren't searched for again with spin–orbit coupling, so its gap with that may be too wide.", "In r²SCAN+rVV10, a gap as narrow as this crystal's is often half the real one, or less."], "on_the_method": {"known_error": "On compounds with a large volume per atom in our tests, it missed measured formation enthalpies by 0.06 eV per atom and volumes by 1.7% on average. Its competing phases and elements may have used any of our builds. Put on one zero, their energies agreed within 0.13 meV per atom in nine of ten, but about one magnetic run in fifty ended in another state."}}, "run_times": {"relaxation_and_ground_state": ["The learned potential PET-MAD, first guess at the structure, which DFT may not use (18 atoms): 13 s on 4 vCPUs (AMD EPYC).", "r²SCAN+rVV10 single point (18 atoms, 20 k-points, spin-polarised): 34 s on 4 vCPUs (AMD EPYC).", "r²SCAN+rVV10 single point, 14 runs: from 11 s (18 atoms, 80 k-points, light settings) to 39 s (36 atoms, 40 k-points, spin-polarised) on 16 vCPUs (AMD EPYC), summing to 6.2 min.", "r²SCAN+rVV10 relaxation, 3 runs (spin-polarised): from 54 s (36 atoms, 24 k-points, 6 steps) to 68 s (18 atoms, 80 k-points, 8 steps) on 16 vCPUs (AMD EPYC), summing to 3.0 min.", "r²SCAN+rVV10 single point with band energies, 3 runs (36 atoms, spin-polarised): from 28 s (12 k-points, bands at 8 k-points) to 2.2 min (40 k-points, bands at 78 k-points) on 16 vCPUs (AMD EPYC), summing to 3.6 min.", "r²SCAN+rVV10+SOC single point with band energies (36 atoms, 12 k-points, bands at 8 k-points): 79 s on 16 vCPUs (AMD EPYC).", "Together these used 3.8 vCPU-hours."]}}